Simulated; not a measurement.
{"formula": "La3Ru3Zn", "space_group": "P2_1/m", "property": "Bader charges", "method": {"name": "r²SCAN, with Bader's analysis of the density", "program": "our DFT code", "known_error": "In our tests on over 100 crystals, our DFT code's and VASP's mean charges of an element differed by 0.01 e in the median, and by about 0.3 e at most, in perchlorates, where our DFT code's match a calculation with all the electrons."}, "notes": ["Sites are numbered by element in the order of the structure's list, and are given only where an element's atoms differ by 0.05 e or more.", "A Bader charge is not an oxidation state: in a salt it's usually smaller, and in an alloy it also counts how the atoms share the space.", "Our own script averages the atoms' charges, and gives any maximum of the density on a bond between two like atoms of a non-metal or metalloid to those atoms.", "Electrons between the atoms, as in an electride, count as an atom's unless the density has a maximum there."], "structure": {"cell": {"a": 4.393, "b": 13.232, "c": 5.807, "beta": 111.59}, "sites": [["La", "2e", 0.0578, 0.25, 0.0456], ["La", "4f", 0.3092, 0.101, 0.6049], ["Ru", "2e", 0.8168, 0.25, 0.4359], ["Ru", "4f", 0.4276, 0.5861, 0.8192], ["Zn", "2a", 0, 0, 0]], "relaxed_in": "r²SCAN", "starting_structure": "a calculated one from the Alexandria database"}, "values": {"mean_charges_e": {"La": 1.19, "Ru": -1.13, "Zn": -0.19}, "charges_of_unlike_sites_e": {"La1": 1.24, "La2": 1.17, "Ru1": -1.27, "Ru2": -1.06}, "mean_basin_volumes_Å3": {"La": 22.7, "Ru": 23.7, "Zn": 17.8}}, "ground_state": {"method": "r²SCAN", "program": "our DFT code", "energy_above_hull_meV_per_atom": 68, "magnetic_order": "none"}, "notes_on_the_results": {"notes": ["The remaining notes are on the crystal's structure and ground state.", "The crystal's relaxation began in space group Cmcm with 14 atoms in the primitive cell, and didn't keep that symmetry."]}, "run_times": {"this_property": ["Our DFT code, r²SCAN single point with Bader charges (28 atoms, 160 k-points): 2.5 min on 16 vCPUs (Intel Xeon)."]}}